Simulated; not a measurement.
{"formula": "MgHf2Pt2", "space_group": "P4/mbm", "property": "electric field gradients and quadrupole couplings", "method": {"name": "r²SCAN", "program": "dft", "known_error": "These runs use's own PAW data, which differ from the ground state's."}, "notes": ["The gradients are for atoms at rest. Vzz is the tensor's principal value of largest size. A coupling is the size of eQVzz/h, for the isotope's tabulated quadrupole moment Q (Stone, IAEA, INDC(NDS)-0833, 2021).", "Spin–orbit coupling is left out, which can move the gradients at and beside Hf and Pt. In our tests it moved some heavy elements' by next to nothing, and Bi's in Bi₂Se₃ by over half.", "We haven't compared a gradient at Pt with measurement, so the known error doesn't cover it."], "caution": "Some of these results are doubtful; see the notes after them.", "structure": {"cell": {"a": 7.583, "c": 3.315}, "sites": [["Mg", "2a", 0, 0, 0], ["Hf", "4h", 0.1642, 0.6642, 0.5], ["Pt", "4g", 0.366, 0.866, 0]], "relaxed_in": "r²SCAN", "starting_structure": "a calculated one, made by putting other elements into a structure from the Materials Project or the Crystallography Open Database and relaxing it with the learned potential PET-OMat"}, "values": {"sites": {"Mg": {"Vzz_1e21_V_per_m2": 1.43, "asymmetry": 0.0, "isotope": "25Mg", "quadrupole_coupling_size_MHz": 6.89, "highest_NQR_line_MHz": 2.07}, "Hf": {"Vzz_1e21_V_per_m2": 18.5, "asymmetry": 0.6, "isotope": "177Hf", "quadrupole_coupling_size_MHz": 1507, "highest_NQR_line_MHz": 311}, "Pt": {"Vzz_1e21_V_per_m2": 26.4, "asymmetry": 0.41, "Vzz_axis": "along c"}}}, "ground_state": {"method": "r²SCAN", "program": "dft", "energy_above_hull_meV_per_atom": 42, "magnetic_order": "none"}, "notes_on_the_results": {"notes": ["By Löwdin's projections in the DFT code, Pt's d orbitals hold 8.94 electrons, and dxy + dx²−y² − (dxz + dyz)/2 − dz² is −0.01, with z along the axis of Vzz. These counts move charge from anions to cations, so they compare only between sites with like neighbours, and to about 0.03 electron. A positive imbalance makes Vzz more positive, but uneven p orbitals, which aren't counted, often outweigh it.", "The gradient at Pt is what is left of large parts that cancel.", "At Mg and Hf, a coarser mesh of k-points may change the gradient by up to a quarter, or by 0.04 × 10²¹ V/m² where it is small."]}, "run_times": {"this_property": ["r²SCAN single point with electric field gradients (10 atoms, 2,106 k-points): 2.0 min on 4 vCPUs (Intel Xeon).", "r²SCAN single point with electric field gradients on a coarser k-mesh as a check (10 atoms, 980 k-points): 1.7 min on 4 vCPUs (Intel Xeon).", "r²SCAN single point (10 atoms, 450 k-points): 35 s on 4 vCPUs (AMD EPYC).", "Together these used 17 vCPU-minutes."]}}